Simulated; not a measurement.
{"formula": "KAgSe", "space_group": "P4/nmm", "property": "surface energy and band edges", "of": {"face": "(1 0 0)", "termination": "half a plane of KAgSe, with KAgSe at 2.23 Å beneath it as cut"}, "method": {"name": "r²SCAN+rVV10 on a slab, with HSE06 for the band edges that are marked so", "program": "dft", "known_error": "In our tests on ten faces, ionisation energies were on average 0.4 eV off in HSE06 and 0.8 in r²SCAN, and up to 1.1 and 1.7 too low (MgO), and seven faces' affinities 0.3 and 0.4 eV off on average, and up to 0.9 and 1.2; the surface energy is untested."}, "notes": ["The cut leaves half of one plane on each side, and a face that ends in a whole plane can have very different values.", "The cut breaks 11.7 K–Se (3.29 Å) and 8.8 Ag–Se (2.79 Å) bonds per nm², besides 8.8 K–Ag (3.43 Å) and 5.9 Ag–Ag (3.16 Å) contacts, for the two new faces together.", "The slab is bare and stoichiometric. A learned potential (PET-OMat) chose its cut and starting positions, from which r²SCAN+rVV10 relaxed it, with its middle held. A reconstruction may have been missed.", "The remaining notes are on the crystal's structure and ground state.", "A real form can lie above another if it is made at high pressure or temperature. DFT can also misrank two forms, as r²SCAN puts rutile above anatase, and hcp Co above bcc.", "r²SCAN+rVV10 puts Cu's and Ag's filled d levels too high, so such a compound's gap is typically 0.6 to 1.1 eV too narrow, and can close."], "caution": "The crystal's structure or ground state is in some doubt; see the notes after the results.", "values": {"surface_energy_J_per_m2": 0.58, "ionisation_energy_eV": 4.11, "electron_affinity_eV": 3.2, "ionisation_energy_hse06_eV": 4.42, "electron_affinity_hse06_eV": 2.98, "gap_at_face_eV": 0.91, "tensile_surface_stress_averaged_over_directions_N_per_m": -0.2, "outer_atoms_move_out_from_slab_middle_A": {"K": 0.14, "Ag": -0.77, "Se": -0.06}}, "structure": {"origin_choice": 2, "cell": {"a": 4.463, "c": 7.643}, "sites": [["K", "2c", 0.25, 0.25, 0.34], ["Ag", "2a", 0.75, 0.25, 0], ["Se", "2c", 0.25, 0.25, 0.7808]], "relaxed_in": "r²SCAN+rVV10", "starting_structure": "a measured one from the Crystallography Open Database", "slab": {"atoms": 60, "thickness_A": 22.3, "surface_cell": {"a": 7.64, "b": 8.93, "gamma": 90.0}}}, "ground_state": {"method": "r²SCAN+rVV10", "program": "dft", "energy_above_hull_meV_per_atom": 8, "magnetic_order": "none"}, "notes_on_the_results": {"notes": ["Another cut of this face gives 0.52 J/m².", "The remaining notes are on the crystal's structure and ground state.", "The crystal lies 8 meV per atom above another structure of this formula, one built by analogy with a form of KCuSe, in space group P6_3/mmc."]}, "run_times": {"this_property": ["The learned potential PET-OMat, first guess at the structure, which DFT may not use (6 atoms): 11 s on 4 vCPUs (Intel Xeon).", "The learned potential PET-OMat, screening and relaxations of candidate slabs, 3 runs (at most 128 atoms): from 57 s (1 face) to 4.0 min (12 faces) on 16 vCPUs, summing to 6.8 min.", "r²SCAN+rVV10 relaxation in a fixed cell (12 atoms, 25 k-points, cell with vacuum, 4 steps): 17 s on 4 vCPUs (AMD EPYC).", "r²SCAN+rVV10 relaxation in a fixed cell, 7 runs (cell with vacuum): from 10 s (18 atoms, 25 k-points, 2 steps) to 95 s (84 atoms, 6 k-points, 6 steps) on 16 vCPUs (AMD EPYC), summing to 5.3 min.", "r²SCAN+rVV10 single point, 8 runs: from 9 s (6 atoms, 245 k-points) to 27 s (12 atoms, 132 k-points) on 4 vCPUs (AMD EPYC), summing to 2.4 min.", "r²SCAN+rVV10 single point, 8 runs (cell with vacuum): from 10 s (18 atoms, 28 k-points) to 85 s (84 atoms, 12 k-points) on 16 vCPUs (AMD EPYC), summing to 5.2 min.", "r²SCAN+rVV10 single point with band energies, 4 runs (cell with vacuum): from 17 s (18 atoms, 49 k-points, bands at 23 k-points) to 3.9 min (84 atoms, 12 k-points, bands at 17 k-points) on 16 vCPUs (AMD EPYC), summing to 8.2 min.", "r²SCAN+rVV10 single point with band energies, 2 runs (6 atoms, bands at 1 k-point): 8 s (108 k-points) and 8 s (128 k-points) on 4 vCPUs (AMD EPYC).", "HSE06 single point, 5 runs: from 8 s (6 atoms, 108 k-points) to 6.6 min (60 atoms, 6 k-points, cell with vacuum) on 16 vCPUs (AMD EPYC), summing to 10 min.", "Together these used 9.7 vCPU-hours.", "These runs were for 4 cuts of its faces together."]}}